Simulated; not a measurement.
{"formula": "Rb2HgZn2Se4", "space_group": "C2/m", "property": "orbital make-up of the electronic states", "method": {"name": "r²SCAN+rVV10, with Löwdin's projections of the states", "program": "our DFT code", "known_error": "In our tests on 61 crystals, our DFT code and VASP agreed within 0.05 eV on a centre and 1 point on a share nine times in ten, but another choice of orbitals often changes a share by 10 to 60% of itself, and typically moves a centre by 0.1 eV, or by 0.3 for an early metal's d and 0.7 for a metal's p."}, "notes": ["Our DFT code projects the states on free atoms' orbitals, made orthogonal by Löwdin's method, and our own script averages over energy, so counts and shares are approximate.", "A shell's centre is the mean energy of the middle 80% of its filled states, over all its element's atoms, and its marks are the means around their 10% and 90% points. Its count includes its share of the bonds, so a formally empty shell has one too.", "In our tests against measurement (in arXiv:1505.05245 and arXiv:2007.11150), r²SCAN put the d states of Zn and Cd 1.6 to 3.2 eV too high.", "Energies are from the valence-band top, and states are counted down to −17 eV. A shell may have gaps between its marks, so its centre is a mean and needn't be a level. Weight in a distant band can pull a mark far out, and the centre too.", "The shares of the highest filled and the lowest empty state are means over any states that are degenerate with them. Those within 0.3 eV can differ, since a flatter band nearby can outweigh that state.", "These states are calculated without spin–orbit coupling, which would split Hg 5d, Rb 4p and Se 4p.", "The remaining notes are on the crystal's structure and ground state.", "Without spin–orbit coupling, a narrow gap in r²SCAN+rVV10 of a compound of Sb, Te, Hg or Tl can be too wide as well as too narrow."], "caution": "Some of these results are doubtful; see the notes after them.", "structure": {"cell": {"a": 16.622, "b": 4.037, "c": 7.725, "beta": 108.99}, "sites": [["Rb", "4i", 0.1246, 0, 0.529], ["Hg", "2a", 0, 0, 0], ["Zn", "4i", 0.3253, 0, 0.0126], ["Se", "4i", 0.2169, 0, 0.1843], ["Se", "4i", 0.4712, 0, 0.2185]], "relaxed_in": "r²SCAN+rVV10", "starting_structure": "a calculated one from the Alexandria database"}, "values": {"filled_shells": {"Rb 4p": {"electrons_per_atom": 6.0, "centre_eV": -11.33, "lower_mark_eV": -11.6, "upper_mark_eV": -11.2}, "Hg 5d": {"electrons_per_atom": 10.0, "centre_eV": -6.74, "lower_mark_eV": -7.1, "upper_mark_eV": -6.1}, "Zn 3d": {"electrons_per_atom": 10.0, "centre_eV": -6.86, "lower_mark_eV": -7.1, "upper_mark_eV": -6.5}, "Se 4p": {"electrons_per_atom": 5.2, "centre_eV": -2.45, "lower_mark_eV": -5.3, "upper_mark_eV": -0.9}}, "shares_within_0.3_eV_of_the_valence_band_top_percent": {"Se 4p": 89, "Hg 5d": 7, "Zn 3d": 1, "the rest": 3}, "shares_within_0.3_eV_of_the_conduction_band_bottom_percent": {"Se 4p": 36, "Hg 5d": 1, "the rest": 63}, "shares_of_the_highest_filled_state_percent": {"Se 4p": 90, "Hg 5d": 8, "Zn 3d": 1, "the rest": 1}, "shares_of_the_lowest_empty_state_percent": {"Se 4p": 21, "Hg 5d": 1, "the rest": 77}}, "ground_state": {"method": "r²SCAN+rVV10", "program": "our DFT code", "energy_above_hull_meV_per_atom": 39, "magnetic_order": "none"}, "notes_on_the_results": {"notes": ["The highest energy at which Rb 4p holds most of the states is −11.10 eV, and the next band begins 3.85 eV above that.", "The rest of the states lies in shells that aren't named, such as most elements' outer s, or in no orbital, as between the atoms. At the conduction-band bottom it is so large that the named shells are a poor description. Most metals' empty p shells aren't projected on, so their neighbours' counts and shares take in part of that weight."]}, "run_times": {"this_property": ["Our DFT code, r²SCAN+rVV10 single point with density of states (9 atoms, 196 k-points, 1,568-point k-mesh for the density of states): 58 s on 16 vCPUs (Intel Xeon)."]}}